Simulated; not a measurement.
{"property": "adsorption energy", "adsorbate": "Zr(NMe2)4", "adsorbate_name": "tetrakis(dimethylamido)zirconium", "adsorbate_formula": "C8H24N4Zr", "surface": "bare wurtzite ZnO(10-10)", "series": ["Adsorption of compounds of Zr on bare wurtzite ZnO(10-10), changing the ligands", "Adsorption of the compounds M(NMe2)4 on bare wurtzite ZnO(10-10), changing the central atom M", "Adsorption of Zr(NMe2)4 on bare oxides, changing the oxide", "Adsorption of Zr(NMe2)4 on wurtzite ZnO(10-10), changing how the surface is ended"], "definition": "The energy of the slab with one adsorbate, less those of the relaxed clean slab and the free adsorbate, so that a negative one means binding. It has no zero-point, thermal or spin–orbit term.", "method": "Plane-wave PAW DFT, with a dipole correction and Gaussian smearing of 0.01 eV, extrapolated to none. r²SCAN+rVV10 relaxed the slabs at a cutoff of 570 eV with the Γ point. rev-vdW-DF2, RPBE-D3, HSE06-D3 and ωB97M-V are self-consistent single points on those structures, at 510 eV (570 for ωB97M-V). D3 is the dftd3 library's, with zero damping for RPBE and Becke–Johnson damping for HSE06. The free adsorbate is in a box, at Γ, relaxed from a conformer that the learned potential OrbMol chose. The DFT code's cutoffs are the middle of a smooth edge, and its single points have its search for lower electronic states. The slab's runs have no spin, and that with the adsorbate was tested for a magnetic state.", "slab": "The slab was cut from the bulk crystal, with 4 bilayers, of which the lowest 2 are held. Its back is bare and relaxed. Its pattern was then repeated in a wider cell. Its cell has 88 Zn and 88 O, and one adsorbate on one side, which is 0.54 per nm².", "search": "The learned potential PET-MAD with D3 and another learned potential proposed poses from 240 starts and 48 further moves. DFT took a few steps in 10 trials, and went on to relax 2. The search was for the whole molecule, and didn't look for its reactions, whose products may lie much lower. Starts were put in contact, so a barrier may lie between the gas and a structure here.", "known_errors": "Against 25 measured energies of small molecules on bare MgO, TiO₂ and ZnO, r²SCAN+rVV10 passed our check. It missed them by 0.12 eV on average (20% of their mean), always binding too strongly, and changes between like cases by 0.08 eV (23%). The other methods' errors in the energies were 9% in rev-vdW-DF2, 17% in RPBE-D3, 24% in HSE06-D3 and 19% in ωB97M-V. None of those adsorbates had Zr, so this case counts as unchecked. In 76 adsorptions of molecules on silicon and, less often, its oxide and nitride, mostly weak ones, the mean differences from our values corrected to CCSD(T) were 8% (0.05 eV) for r²SCAN+rVV10, 10% for rev-vdW-DF2, 12% for ωB97M-V, 15% for RPBE-D3 and 17% for HSE06-D3. In 70 random cases, two searches that were at least as thorough as this one differed by over 0.05 eV in five (by up to 1.2 eV, or about 50%), and in a sixth only one of them found a minimum with the molecule whole. So a lower structure is missed in a few per cent or more. In 25 cases, 1.3 to 2 times the area moved the energy by 0.02 eV on average (1%), and 0.19 at most. In 27 cases on nine crystalline faces, a slab half as thick again moved it by 0.01 eV on average (1%) and 0.08 at most, but on rutile TiO₂(110) the thickness moved it by up to 0.3 eV (12%).", "adsorption_energy_eV": {"r²SCAN+rVV10": -4.18, "rev-vdW-DF2": -3.49, "RPBE-D3": -3.85, "HSE06-D3": -3.99, "ωB97M-V": -4.32}, "agreement": "The 5 functionals agree on the sign. They span 0.83 eV, or 20% of r²SCAN+rVV10's value.", "log10_of_the_desorption_rate_per_s": {"about": "Only an estimate, which takes the binding energy for the barrier. Its prefactor of 1e16 per second is assumed, and could be off by two or three powers of ten. Each 0.1 eV of error in the energy is about another, and r²SCAN+rVV10 mostly binds too strongly, so the true rate is probably higher, and may lie outside the range. A reaction may come first.", "150 °C": {"r²SCAN+rVV10": -34, "range_over_the_functionals": [-35, -26]}, "300 °C": {"r²SCAN+rVV10": -21, "range_over_the_functionals": [-22, -15]}}, "in_r²SCAN+rVV10": {"geometry": {"about": "A bond here is a distance within 0.4 Å of the sum of two covalent radii, or 0.3 Å with H.", "binding": "Its Zr is bonded to 2 O of the surface; 3 of its N are each bonded to 1 Zn of the surface.", "bonds_to_the_surface": {"adsorbate Zr (which had bonds to 4 N) to surface O (which had bonds to 3 Zn)": {"ang": [2.18, 2.29], "bond_index_ICOBI": [0.57, 0.46]}, "adsorbate N (which had bonds to 2 C and 1 Zr) to surface Zn (which had bonds to 3 O)": {"ang": [2.01, 2.03, 2.04], "bond_index_ICOBI": [0.3, 0.28, 0.26]}}, "height_of_its_lowest_Zr_over_the_outermost_O_ang": 1.71, "its_most_changed_bonds_free_and_adsorbed_ang": {"Zr–N": [[2.058, 2.401], [2.058, 2.354], [2.059, 2.297], [2.058, 2.051]], "C–N": [[1.448, 1.483], [1.443, 1.478], [1.443, 1.472], [1.448, 1.474]], "C–H": [[1.1, 1.082], [1.1, 1.087], [1.092, 1.105], [1.092, 1.104]]}, "largest_move_in_the_slab_but_for_H_ang": {"Zn": 0.48}, "shortest_distance_to_its_periodic_images_ang": 6.23}, "parts_of_the_energy_eV": {"straining_the_slab": 1.88, "straining_the_adsorbate": 3.61, "between_its_periodic_images_without_the_slab": 0.0, "joining_the_two_in_those_shapes": -9.67}, "rVV10's_term_within_the_whole_eV": -1.08, "bader_charges_e": {"net_on_the_adsorbate's_atoms": 0.28, "at_its_closest_bonds_before_and_after": {"adsorbate Zr (which had bonds to 4 N)": [2.36, 2.49], "surface O (which had bonds to 3 Zn)": [-1.24, -1.31], "adsorbate N (which had bonds to 2 C and 1 Zr)": [-1.26, -1.19], "surface Zn (which had bonds to 3 O)": [1.24, 1.26]}}, "dipole_of_the_free_adsorbate_debye": 0.03, "shift_of_the_vacuum_level_on_adsorption_eV": -0.84, "other_relaxed_structures": [{"binding": "Its Zr is bonded to 1 O of the surface; 2 of its N are each bonded to 1 Zn of the surface.", "closest_bonds": ["adsorbate Zr (which had bonds to 4 N) to surface O (which had bonds to 3 Zn), 2.09 Å", "adsorbate N (which had bonds to 2 C and 1 Zr) to surface Zn (which had bonds to 3 O), 1.98 Å"], "energy_from_the_same_zero_eV": -3.99}], "structure": {"about": "In Å, from the slab's nearest atom, with z along the outward normal.", "cell_ang": [[14.2, 0.0, 0.0], [-4.99, 12.984, 0.0], [0.0, 0.0, 33.0]], "adsorbate": ["Zr -2.74 -0.74 1.68", "C 0.21 -0.19 2.79", "N -0.68 0.48 1.83", "C -0.63 1.92 2.12", "H 1.25 0.17 2.69", "H -0.10 -0.02 3.83", "H 0.22 -1.27 2.62", "H -0.77 2.12 3.19", "H -1.44 2.47 1.61", "H 0.31 2.38 1.81", "C -1.52 -3.56 2.07", "N -2.87 -3.03 1.84", "C -3.77 -3.80 2.73", "H -1.44 -4.62 1.74", "H -0.75 -3.01 1.53", "H -1.26 -3.56 3.13", "H -4.77 -3.88 2.32", "H -3.82 -3.38 3.74", "H -3.40 -4.83 2.80", "C -2.97 0.65 4.09", "N -2.66 -0.72 3.73", "C -2.32 -1.49 4.89", "H -3.18 1.26 3.20", "H -2.14 1.14 4.62", "H -3.87 0.72 4.72", "H -2.03 -2.50 4.62", "H -1.49 -1.04 5.45", "H -3.17 -1.57 5.59", "C -5.54 0.86 2.08", "N -5.08 -0.52 1.84", "C -5.79 -1.33 2.85", "H -5.51 1.10 3.14", "H -4.96 1.61 1.55", "H -6.60 0.99 1.77", "H -5.37 -1.18 3.85", "H -6.85 -1.04 2.88", "H -5.76 -2.38 2.61"], "nearest_atoms_of_the_slab": ["Zn 0.00 0.00 0.00", "Zn -5.79 -1.21 0.07", "Zn -3.57 -3.54 -0.01", "Zn -2.11 2.23 -0.40", "O -1.50 -1.38 0.00", "O -3.29 0.82 0.11", "O 0.94 -3.63 -0.05", "Zn -4.95 1.69 -0.85", "O -5.56 3.32 -0.05", "Zn -0.63 -2.93 -0.91", "Zn -1.55 -6.00 -0.41", "O -4.96 -4.84 -0.09", "Zn -8.11 1.01 -0.40", "O -6.40 0.41 -0.99", "Zn 0.98 2.94 -0.89", "O -2.03 -4.28 -1.04", "O 0.36 4.55 -0.06", "O 2.53 2.21 -0.02", "Zn -2.85 -0.65 -1.23", "O -0.45 1.59 -1.08", "O -7.18 -2.48 -0.05", "O -2.62 3.95 -0.99", "O -4.26 -1.93 -1.00", "O -2.82 -7.29 -0.05", "O -9.48 -0.19 -0.06", "Zn -6.51 -4.07 -0.85", "Zn 2.29 -2.41 -0.39", "Zn -4.32 4.64 -0.42"]}}, "orbital_levels_from_the_vacuum_eV": {"about": "A thin slab's edges differ from a thick crystal's, and may be those of either face. An empty level within 1.2 eV of the vacuum is left out.", "r²SCAN+rVV10": {"clean_slab_over_the_whole_zone": {"highest_filled": -5.9, "lowest_empty": -4.64}, "free_adsorbate": {"highest_filled": -4.71}, "with_the_adsorbate_on_the_mesh": {"highest_filled": -4.9, "lowest_empty": -3.77, "shares_of_those_on_the_adsorbate": [0.84, 0.02]}}, "HSE06": {"clean_slab_over_the_whole_zone": {"highest_filled": -6.7, "lowest_empty": -4.16}, "free_adsorbate": {"highest_filled": -5.35}, "with_the_adsorbate_on_the_mesh": {"highest_filled": -5.49, "lowest_empty": -3.36, "shares_of_those_on_the_adsorbate": [0.9, 0.02]}}}, "runs_below": "They are those on the slab with its adsorbate, and any that ran out of memory. The references' had like inputs, and are left out with their warnings. The first steps were stopped after six on purpose, which the DFT code can call a failure.", "run_times": ["run in the DFT code that needed more memory: 66 s on 8 vCPUs (AMD EPYC).", "relaxations with a learned potential, and not DFT (213 atoms): 92 s on one shared H100.", "search for poses with the learned potential PET-MAD-S 1.6.0 and D3 (213 atoms): 3,192 s on 16 vCPUs (AMD EPYC).", "r²SCAN+rVV10 first steps from several poses in the DFT code, 3 runs (213 atoms): 1,229 to 2,125 s each on 8 vCPUs (Intel Xeon).", "r²SCAN+rVV10 relaxation (213 atoms): 93 s on 8 vCPUs (AMD EPYC).", "r²SCAN+rVV10 single point, 2 runs (213 atoms): 267 to 414 s each on 16 vCPUs (AMD EPYC).", "rev-vdW-DF2 and RPBE single points (213 atoms): 112 s on 8 vCPUs (AMD EPYC).", "HSE06 single point (213 atoms): 545 s on 16 vCPUs (AMD EPYC).", "ωB97M-V single point (213 atoms): 6,599 s on 16 vCPUs (Intel Xeon)."]}